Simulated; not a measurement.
{"molecule": "RuBr", "what": "How ruthenium monobromide ionises, takes up an electron and breaks into ions, in the gas", "formula": "BrRu", "about": "Each species is calculated as one molecule in vacuum, in its lowest form found. Molecules are chosen to fill series, and some have never been made.", "series": ["The ions of MBr, in the gas", "The ions of RuX, in the gas", "The ions of RuOₙBr, in the gas", "The ions of RuClₙBr, in the gas", "The ions of RuBrₙ, in the gas", "The ions of RuBr(CO)ₙ, in the gas", "Ions by the loss of Br from MBr, in the gas", "Ions by the loss of X from RuX, in the gas", "Ions by the loss of Br from RuOₙBr, in the gas", "Ions by the loss of Br from RuClₙBr, in the gas", "Ions by the loss of Br from RuBrₙ, in the gas", "Ions by the loss of Br from RuBr(CO)ₙ, in the gas"], "method": {"program": "PySCF 2.15.1, with density fitting. Our own code converges most of its orbitals, by direct minimisation, moves the atoms, and does some of its sums in a faster order.", "structures": "Relaxed in ωB97X-D3(BJ) and def2-TZVP (def2-SVP on C and H past 12 atoms), with core potentials beyond Kr, and with diffuse s and p functions for an anion. Differences of its forces gave the harmonic vibrations. Hirshfeld's charges and spins rest on spherical, spin-restricted Hartree–Fock atoms in their ground configurations, with fractional fillings.", "search": "A neutral's shapes, conformers and spins were searched with the learned potential OrbMol-v2, and then with DFT. Each ion was relaxed in its likely spins, first in def2-SVP, from the neutral's structure, from forms that the potential proposed and, with up to 8 atoms, from stretched and bent ones. It's the lowest form that any start reached, even if its bonds changed. Other isomers weren't searched for, and may lie lower.", "energies": "Differences of single points on those structures, with all electrons and scalar relativity (X2C), in x2c-TZVPPall with diffuse s, p and d functions (on H, x2c-TZVPall with a diffuse s). Each electronic state is the lowest found in ωB97X-D3(BJ), and the other methods start from it. Open shells are unrestricted, and so is a singlet where that was found to lower it. The main method is ωB97M-V, whose VV10 term is added after convergence, and B2GP-PLYP is a double hybrid. Each species has the spin that is lowest in ωB97M-V, unless all three other functionals put another lower. PBE0, and r²SCAN more so, tend to spread a hole or an extra electron too widely, which makes such ions too stable. An anion counts only if it holds its electron, in ωB97M-V and at its own structure, since the energy of one that doesn't depends on the basis.", "CCSD(T)": "On BHandHLYP's determinant of the same state, in x2c-QZVPPall with diffuse s to f functions (on H, x2c-TZVPPall with diffuse s and p). The empty orbitals are cut to the natural ones with fillings over about 10⁻⁴, and MP2 adds the rest. The valence is correlated, with the outer core of groups 1 to 12 and the filled d shell of groups 13 and 14. It isn't extrapolated to a complete basis.", "shared_terms": "Every method's value includes the same spin–orbit shift, from two-component X2C with Boettger's screening, in a split-valence basis, with 30% exact and 70% non-collinear Slater exchange, whose spin part is scaled where a transition metal's spin would otherwise change. In tests that scaling itself lowered a state by up to 0.14 eV (2% of an ionisation energy), and which states had it isn't recorded. The shift can also miss much of a degenerate level's lowering, which matters most in small radicals of heavy metals. Adiabatic values and thresholds are for 0 K, with the same unscaled zero-point energies. Vertical ones have none. An affinity is positive where the anion lies below the neutral.", "neutrals_whose_search_was_refined_in_PBE0-D3(BJ)_in_dft": ["RuBr"]}, "checks_against_measurements": ["On 24 measured vertical ionisation energies of transition metals' compounds (d⁰ and d¹⁰ halides and oxides, metallocenes and two carbonyls), ωB97M-V is off by a mean of 0.22 eV (2.3%), which passes the limit of 5% that was set beforehand, as do its trends. It had no case like this one, so this counts as unchecked.", "On 23 measured adiabatic ionisation energies of transition metals' compounds (small oxides, carbonyls, Cp compounds and three monofluorides), ωB97M-V is off by a mean of 0.22 eV (2.9%), which passes the limit of 5% that was set beforehand, as do its trends. It had no case like this one, so this counts as unchecked.", "On 36 measured adiabatic electron affinities of transition metals' compounds (mostly oxides and carbonyls, with only two halides), ωB97M-V is off by a mean of 0.20 eV (9.8%), which passes the limit of 12% that was set beforehand, as do its trends. It had no case like this one, so this counts as unchecked.", "On 14 measured vertical detachment energies (two thirds of them of metal halides' closed-shell anions), ωB97M-V is off by a mean of 0.13 eV (2.7%), but that is too few to judge. It gave no value for 1 more. Its mean signed error is -2.0%, and its largest is 0.22 eV. Its differences between related molecules are 17% off, and 5 of the 5 that are clearly not zero have the right sign. The other methods' mean errors are PBE0-D3(BJ) 11.1% on 14, r²SCAN-D4 15.0% on 14, B2GP-PLYP-D3(BJ) 5.4% on 14, CCSD(T) 1.2% on 14.", "On 16 measured thresholds of dissociative ionisation (of halomethanes, three hydrides and three carbonyls), ωB97M-V is off by a mean of 0.25 eV (2.1%), which passes the limit of 3% that was set beforehand, as do its trends. It had no case like this one, so this counts as unchecked.", "Vertical affinities and the other thresholds have no check of their own."], "check_of_the_search": "120 of these molecules, of up to 25 atoms, were drawn at random and calculated again from other starts, with twice the search. Of 63 main-group ones, 59 kept their ionisation energies and adiabatic affinity within 0.05 eV (about 0.5% of an ionisation energy), and in 1 a value changed by over 0.2 eV or only one search found the ion. Of 57 with a transition metal, 54 kept their ionisation energies and adiabatic affinity within 0.05 eV (about 0.5% of an ionisation energy), and in none a value changed by over 0.2 eV or only one search found the ion.", "check_in_a_second_code": "Psi4 1.11 repeated ωB97M-V's single points for 56 small molecules drawn at random, from its own first guess and with no search for the electronic state. Of 99 adiabatic ionisation energies and affinities, 88 agree within 0.02 eV (about 0.2% of an ionisation energy, or 1% of an affinity), and 9 differ by over 0.1 eV. In 8 of those Psi4's total energies are the higher, as they would be if it stopped in a higher state. The median difference is 0.3 meV. ", "doubts": ["One determinant may give only part of the spin–orbit lowering of the free Ru, so thresholds that produce it may be too high.", "One determinant may give only part of the spin–orbit lowering of the free Ru⁺, so thresholds that produce it may be too high.", "One determinant may give only part of the spin–orbit lowering of the free Ru⁻, so thresholds that produce it may be too high.", "Some of these results are doubtful; see the notes after them."], "ionisation": {"vertical_ionisation_energy": {"eV": {"ωB97M-V": 8.34, "PBE0-D3(BJ)": 8.16, "r²SCAN-D4": 8.04, "B2GP-PLYP-D3(BJ)": 8.2, "CCSD(T)": 8.13}, "agreement": "They agree on its sign, and span 0.30 eV (4% of ωB97M-V's).", "of_which_eV": {"spin–orbit": 0.17}}, "adiabatic_ionisation_energy": {"eV": {"ωB97M-V": 8.24, "PBE0-D3(BJ)": 8.06, "r²SCAN-D4": 7.95, "B2GP-PLYP-D3(BJ)": 8.09, "CCSD(T)": 8.05}, "agreement": "They agree on its sign, and span 0.29 eV (4% of ωB97M-V's).", "of_which_eV": {"zero-point": 0.0, "spin–orbit": 0.17}}, "the_ion's_relaxation_from_the_neutral's_structure_in_ωB97M-V_eV": -0.11, "the_orbital_that_is_emptied_in_ωB97M-V": {"percent_on": {"Ru 4d": 88, "Br 4p": 11}, "rms_radius_Å": 1.3, "without_that_electron_it_is_a": "quintet"}}, "attachment": {"vertical_electron_affinity": {"eV": {"ωB97M-V": 1.2, "PBE0-D3(BJ)": 1.29, "r²SCAN-D4": 1.47, "B2GP-PLYP-D3(BJ)": 1.34, "CCSD(T)": 1.52}, "agreement": "They agree on its sign, and span 0.32 eV (27% of ωB97M-V's).", "of_which_eV": {"spin–orbit": -0.16}}, "adiabatic_electron_affinity": {"eV": {"ωB97M-V": 1.27, "PBE0-D3(BJ)": 1.36, "r²SCAN-D4": 1.53, "B2GP-PLYP-D3(BJ)": 1.41, "CCSD(T)": 1.58}, "agreement": "They agree on its sign, and span 0.31 eV (24% of ωB97M-V's).", "of_which_eV": {"zero-point": 0.0, "spin–orbit": -0.16}}, "anion's_vertical_detachment_energy": {"eV": {"ωB97M-V": 1.33, "PBE0-D3(BJ)": 1.43, "r²SCAN-D4": 1.62, "B2GP-PLYP-D3(BJ)": 1.47, "CCSD(T)": 1.64}, "agreement": "They agree on its sign, and span 0.31 eV (23% of ωB97M-V's).", "of_which_eV": {"spin–orbit": -0.16}}, "the_ion's_relaxation_from_the_neutral's_structure_in_ωB97M-V_eV": -0.07, "the_extra_electron's_orbital_in_the_relaxed_anion_in_ωB97M-V": {"percent_on": {"Ru 5s": 69, "Br 4p": 10, "beyond the free atoms' filled and partly filled shells": 14}, "rms_radius_Å": 2.3, "without_that_electron_it_is_a": "quartet"}}, "breaking": {"a_threshold_is": "The least energy that an electron has to bring, for two parts at rest in their lowest forms. An ion can appear later than that, since no barrier or rate of breaking is calculated, and attachment happens only at the molecule's resonances, which aren't calculated either. A negative threshold means that the step gives out energy. To break a bond into neutrals or an ion pair, an electron usually has to excite the molecule first, which can take several eV more than the energy given. Only the breaks that are listed were calculated, and another, such as one within a ligand or the loss of H2 or HX, may need less.", "breaks": [{"parts": [{"species": "Ru", "name": "ruthenium atom", "spins": {"Ru": "quintet", "Ru⁺": "quartet", "Ru⁻": "quartet"}, "in_ωB97M-V_eV": {"adiabatic ionisation energy": 6.88, "adiabatic electron affinity": 0.95}}, {"species": "Br", "name": "bromine atom", "spins": {"Br": "doublet", "Br⁺": "triplet", "Br⁻": "singlet"}, "in_ωB97M-V_eV": {"adiabatic ionisation energy": 11.71, "adiabatic electron affinity": 3.23}}], "thresholds": [{"bond dissociation energy at 0 K": "RuBr → Ru + Br", "eV": {"ωB97M-V": 3.39, "PBE0-D3(BJ)": 3.24, "r²SCAN-D4": 3.31, "B2GP-PLYP-D3(BJ)": 3.23, "CCSD(T)": 3.18}, "agreement": "They agree on its sign, and span 0.21 eV (6% of ωB97M-V's).", "of_which_eV": {"zero-point": -0.02, "spin–orbit": 0.02}}, {"dissociative ionisation": "e⁻ + RuBr → Ru⁺ + Br + 2 e⁻", "eV": {"ωB97M-V": 10.27, "PBE0-D3(BJ)": 10.56, "r²SCAN-D4": 10.82, "B2GP-PLYP-D3(BJ)": 10.39, "CCSD(T)": 10.39}, "agreement": "They agree on its sign, and span 0.55 eV (5% of ωB97M-V's).", "of_which_eV": {"zero-point": -0.02, "spin–orbit": -0.13}, "dissociation_energy_of_RuBr⁺_into_these_in_ωB97M-V_eV": 2.04}, {"dissociative ionisation": "e⁻ + RuBr → Ru + Br⁺ + 2 e⁻", "eV": {"ωB97M-V": 15.1, "PBE0-D3(BJ)": 14.99, "r²SCAN-D4": 15.12, "B2GP-PLYP-D3(BJ)": 14.91, "CCSD(T)": 14.85}, "agreement": "They agree on its sign, and span 0.27 eV (2% of ωB97M-V's).", "of_which_eV": {"zero-point": -0.02, "spin–orbit": -0.03}, "dissociation_energy_of_RuBr⁺_into_these_in_ωB97M-V_eV": 6.87}, {"dissociative attachment": "e⁻ + RuBr → Ru⁻ + Br", "eV": {"ωB97M-V": 2.45, "PBE0-D3(BJ)": 2.47, "r²SCAN-D4": 2.47, "B2GP-PLYP-D3(BJ)": 2.38, "CCSD(T)": 2.15}, "agreement": "They agree on its sign, and span 0.32 eV (13% of ωB97M-V's).", "of_which_eV": {"zero-point": -0.02, "spin–orbit": 0.01}, "dissociation_energy_of_RuBr⁻_into_these_in_ωB97M-V_eV": 3.72}, {"dissociative attachment": "e⁻ + RuBr → Ru + Br⁻", "eV": {"ωB97M-V": 0.16, "PBE0-D3(BJ)": -0.02, "r²SCAN-D4": -0.02, "B2GP-PLYP-D3(BJ)": 0.0, "CCSD(T)": -0.08}, "agreement": "They disagree on its sign, and span 0.24 eV (150% of ωB97M-V's).", "of_which_eV": {"zero-point": -0.02, "spin–orbit": 0.17}, "dissociation_energy_of_RuBr⁻_into_these_in_ωB97M-V_eV": 1.43}, {"ion pair": "e⁻ + RuBr → Ru⁺ + Br⁻ + e⁻", "eV": {"ωB97M-V": 7.04, "PBE0-D3(BJ)": 7.29, "r²SCAN-D4": 7.5, "B2GP-PLYP-D3(BJ)": 7.15, "CCSD(T)": 7.13}, "agreement": "They agree on its sign, and span 0.46 eV (7% of ωB97M-V's).", "of_which_eV": {"zero-point": -0.02, "spin–orbit": 0.02}}]}], "notes": ["In ωB97M-V the lowest dissociative ionisation here is e⁻ + RuBr → Ru⁺ + Br + 2 e⁻, at 10.27 eV. It's the lowest in the other methods too.", "In ωB97M-V the lowest dissociative attachment here is e⁻ + RuBr → Ru + Br⁻, at 0.16 eV. It's the lowest in the other methods too."]}, "structures": [{"species": "RuBr", "spin": "quartet", "⟨S²⟩_in_ωB97M-V": 3.76, "spins_relaxed": ["doublet", "quartet"], "in_ωB97X-D3(BJ)": {"parts": [{"part": "Ru", "count": 1, "Hirshfeld_charge_e": 0.34, "Hirshfeld_spin": 2.9}, {"part": "Br", "count": 1, "distances_Å": {"Ru–Br": 2.397}, "Hirshfeld_charge_e": -0.34, "Hirshfeld_spin": 0.1}], "zero_point_energy_eV": 0.016, "harmonic_wavenumbers_cm⁻¹": "264", "atoms_Å": "Ru 0.000 0.000 0.000; Br 0.252 1.067 2.132"}}, {"species": "RuBr⁺", "spin": "quintet", "⟨S²⟩_in_ωB97M-V": 6.01, "spins_relaxed": ["singlet", "triplet", "quintet", "septet"], "starts_relaxed": {"by DFT": 10}, "in_ωB97X-D3(BJ)": {"parts": [{"part": "Ru", "count": 1, "Hirshfeld_charge_e": 0.91, "Hirshfeld_spin": 3.44}, {"part": "Br", "count": 1, "distances_Å": {"Ru–Br": 2.267}, "Hirshfeld_charge_e": 0.09, "Hirshfeld_spin": 0.56}], "zero_point_energy_eV": 0.021, "harmonic_wavenumbers_cm⁻¹": "341", "atoms_Å": "Ru 0.000 0.000 0.000; Br 0.236 1.043 2.000"}}, {"species": "RuBr⁻", "spin": "quintet", "⟨S²⟩_in_ωB97M-V": 6.01, "spins_relaxed": ["singlet", "triplet", "quintet"], "electronic_energies_of_other_low_spins_over_this_one_eV": {"triplet": {"ωB97M-V": 0.17, "PBE0-D3(BJ)": 0.31, "r²SCAN-D4": 0.39, "B2GP-PLYP-D3(BJ)": 0.37, "note": "This is a mixture of spins (⟨S²⟩ is 2.72 in ωB97M-V), so the pure triplet's gap may differ much."}}, "starts_relaxed": {"by DFT": 9}, "in_ωB97X-D3(BJ)": {"parts": [{"part": "Ru", "count": 1, "Hirshfeld_charge_e": -0.48, "Hirshfeld_spin": 3.83}, {"part": "Br", "count": 1, "distances_Å": {"Ru–Br": 2.524}, "Hirshfeld_charge_e": -0.52, "Hirshfeld_spin": 0.17}], "zero_point_energy_eV": 0.012, "harmonic_wavenumbers_cm⁻¹": "187", "atoms_Å": "Ru 0.000 0.000 0.000; Br 0.279 1.166 2.221"}}], "notes_on_the_results": {"doubts": ["The spin–orbit shift, which is only rough for a transition metal's ions, is 0.17 eV for e⁻ + RuBr → Ru + Br⁻ (and over 0.1 eV for the anion's vertical detachment energy, the vertical electron affinity, the adiabatic electron affinity, the vertical ionisation energy, the adiabatic ionisation energy and 1 more threshold).", "The lowest state of RuBr⁻ at the neutral's structure differs from the neutral's by more than one electron's orbital, so a spectrum's first strong band may be another's.", "The lowest state of RuBr at the anion's structure differs from the anion's by more than one electron's orbital, so a spectrum's first strong band may be another's."]}, "run_times": ["ωB97X-D3(BJ) relaxations of a neutral species, with its vibrations, and its single points in four functionals and with spin–orbit coupling, and its ions at that structure, its Hartree–Fock orbitals and its dipole in small fields, in PySCF, 3 runs (1 to 2 atoms): 18 to 567 s each on 4 vCPUs (AMD EPYC).", "CCSD(T) in a quadruple-zeta basis, in PySCF, 3 runs (2 atoms): 85 to 350 s each on 8 vCPUs (AMD EPYC, Intel Xeon).", "ωB97X-D3(BJ) relaxations of a cation, with its vibrations, and its single points in four functionals and with spin–orbit coupling, in PySCF, 3 runs (1 to 2 atoms): 17 to 297 s each on 4 vCPUs (AMD EPYC).", "ωB97X-D3(BJ) relaxations of an anion, with its vibrations, and its single points in four functionals and with spin–orbit coupling, in PySCF, 3 runs (1 to 2 atoms): 22 to 601 s each on 4 vCPUs (AMD EPYC).", "CCSD(T) in a quadruple-zeta basis, in PySCF, 6 runs (1 atoms): 13 to 47 s each on 4 vCPUs (AMD EPYC)."]}